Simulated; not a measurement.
{"formula": "MnRh2Ir", "space_group": "P4/mmm", "property": "plasma frequency and Fermi velocity", "method": {"name": "r²SCAN", "program": "The DFT code and BoltzTraP2 26.3.1", "known_error": "In our tests on 28 metals, its plasma frequencies missed the measured ones by 13% in the median and were mostly too high, most of all in the magnets Fe and FeSn, at 1.7 and 2.6 times the measured."}, "notes": ["BoltzTraP2 interpolated the bands from 450 irreducible k-points. The sums over the Fermi surface are at 300 K, without spin–orbit coupling. The plasma frequency is Drude's, unscreened. All electrons are taken to have one mean free path λ, which isn't calculated. Correlations that make electrons heavier are left out.", "These are the figures of the magnetic order that is given, and can change much with that order.", "The remaining notes are on the crystal's structure and ground state.", "r²SCAN can give a metal moments that are too large, or that the real one lacks, and can choose the wrong order."], "values": {"plasma_frequency_eV": 5.01, "rms_fermi_velocity_1e5_m_per_s": 3.74, "resistivity_times_mean_free_path_1e-16_ohm_m2": 7.97, "lowest_plasma_frequency_eV": 4.57, "highest_plasma_frequency_eV": 5.21, "resistivity_times_mean_free_path_along_best_axis_1e-16_ohm_m2": 7.48, "resistivity_times_mean_free_path_along_worst_axis_1e-16_ohm_m2": 9.19}, "structure": {"cell": {"a": 3.793, "c": 3.82}, "sites": [["Mn", "1a", 0, 0, 0], ["Rh", "2e", 0, 0.5, 0.5], ["Ir", "1c", 0.5, 0.5, 0]], "relaxed_in": "r²SCAN", "starting_structure": "a calculated one from the Alexandria database"}, "ground_state": {"method": "r²SCAN", "program": "dft", "energy_above_hull_meV_per_atom": 20, "magnetic_order": "antiferromagnetic"}, "notes_on_the_results": {"notes": ["The plasma frequency is 5.21 eV in the ab plane and 4.57 along c, with a root mean square of 5.01. On their own k-mesh, these sums have 0.94 states per eV and atom at the Fermi level.", "The resistivity times λ is 7.48 × 10⁻¹⁶ Ω m² in the ab plane and 9.19 along c, with a harmonic mean of 7.97."]}, "run_times": {"this_property": ["r²SCAN single point with band energies, 5 runs (8 atoms, 1,960 k-points, spin-polarised): from 18 s (bands at 75 k-points) to 33 s (bands at 320 k-points) on 16 vCPUs (AMD EPYC), summing to 2.1 min.", "BoltzTraP2, band interpolation and Boltzmann transport, 3 runs (8 atoms, 24 bands): from 9 s (75 irreducible k-points) to 17 s (450 irreducible k-points) on 4 vCPUs (AMD EPYC), summing to 36 s.", "Together these used 37 vCPU-minutes."]}}